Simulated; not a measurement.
{"formula": "HoPt3", "space_group": "Pm-3m", "property": "relaxed structure and ground state", "method": {"name": "PBE0", "program": "our DFT code", "in_general": "The crystal is relaxed with density functional theory in our DFT code, a plane-wave PAW code, using PBE0, a hybrid functional with a quarter of exact exchange, with spin. DFT starts from a learned potential's guess (PET-MAD or PET-OMat) where that lies near the starting structure, and from the starting structure too where the guess goes far. A few collinear magnetic orders are tried wherever a moment survives, and the relaxation keeps the starting symmetry unless such an order lowers it. All this is at 0 K, for perfectly ordered crystals, without zero-point energy, spin–orbit coupling, a Hubbard U or long-range dispersion forces. Here r²SCAN relaxes each crystal first and searches its magnetic orders. PBE0 then relaxes it again on a coarser k-mesh, and its energy is corrected to the usual mesh by the change that r²SCAN shows between the two. In HSE06, where we tested it, that leaves an error of about 2 meV per atom in an insulator, and up to 20 in a metal. Where both functionals give a crystal no moments and a gap of over 0.15 eV, and r²SCAN shows that the coarser mesh displaces its structure, that is corrected in the same way.", "caveats": ["Holding 4f in the core can leave false steps in formation energy against La and Lu, which keep it in the valence. We haven't measured them in PBE0. A frozen 4f shell overstates the lanthanides' contraction. In our r²SCAN tests against measured cells, insulators' volumes were typically 2% too large with Pr or Nd and 1 to 2% too small with Dy to Tm, against 0.5% too large with Y, La or Lu.", "Our PAW files hold the 4f electrons of Ho in the core, as those of a trivalent ion, so its 4f moments and levels are left out unless a method treats that shell by name."]}, "notes": ["Ho is calculated as trivalent, with its 4f electrons held in the core, so their moment and levels are left out. Its PAW file is pslibrary's, regenerated by Quantum ESPRESSO 7.5's atomic code with an added f projector that was set by agreement with VASP.", "Holding 4f in the core can leave false steps in formation energy against La and Lu, which keep it in the valence. We haven't measured them in PBE0. A frozen 4f shell overstates the lanthanides' contraction. In our r²SCAN tests against measured cells, insulators' volumes were typically 2% too large with Pr or Nd and 1 to 2% too small with Dy to Tm, against 0.5% too large with Y, La or Lu.", "PBE0 began from r²SCAN's result, and ran on a coarser k-mesh. Its energy is corrected to the usual mesh by the change that r²SCAN shows between the two, which in a metal leaves it uncertain by 5 to 20 meV per atom."], "structure": {"cell": {"a": 4.07}, "sites": [["Ho", "1a", 0, 0, 0], ["Pt", "3c", 0, 0.5, 0.5]], "relaxed_in": "PBE0", "starting_structure": "a measured one from the Crystallography Open Database", "before_relaxation": {"space_group": "Pm-3m", "cell": {"a": 4.058}, "sites": [["Ho", "1a", 0, 0, 0], ["Pt", "3c", 0, 0.5, 0.5]]}}, "values": {"volume_Å3_per_atom": 16.85, "density_g_per_cm3": 18.48, "formation_energy_eV_per_atom": -1.173, "band_gap_eV": 0.0, "magnetic_order_without_4f_moments": "none"}, "measured": ["Measured at an unlisted temperature: a = 4.058 Å (Moriarty et al., Acta Crystallographica 19, 285, 1965; COD 2310228). The relaxed volume is 0.9% larger."], "notes_on_the_results": {"notes": ["Relaxed HoPt₃: space group Pm-3m, 4 atoms in the primitive cell, 16.85 Å³ per atom, 18.48 g/cm³", "Neighbours: Ho has 12 Pt at 2.88 Å [cuboctahedron]. Pt has 4 Ho at 2.88 Å and 8 Pt at 2.88 Å [cuboctahedron].", "Formation energy: −1.173 eV per atom, from hcp Ho (space group P6_3/mmc, with weak ferromagnetic 5d moments in PBE0) and fcc Pt (space group Fm-3m, ferromagnetic in the lowest state that our search found in PBE0, unlike the real metal).", "Magnetism: no moments. Ho's 4f moment is left out, since its 4f electrons are held in the core. No lower state with moments came from a search in r²SCAN, or from a start with high spins in PBE0.", "r²SCAN had relaxed the crystal to 16.93 Å³ per atom.", "Band gap (PBE0): none, so it is a metal."]}, "run_times": {"this_calculation": ["Our DFT code, r²SCAN single point, 6 runs (4 atoms): from 6 s (500 k-points, light settings) to 16 s (500 k-points) on 4 vCPUs (Intel Xeon), summing to 54 s.", "Our DFT code, r²SCAN relaxation, 2 runs (4 atoms): 11 s (9×9×9 k-mesh, 5 steps) and 17 s (3,456 k-points, 2 steps) on 4 vCPUs (Intel Xeon).", "Our DFT code, PBE0 single point, 3 runs (4 atoms, 500 k-points): from 57 s to 3.3 min (spin-polarised) on 16 vCPUs (Intel Xeon), summing to 6.0 min.", "Our DFT code, PBE0 relaxation (4 atoms, 500 k-points, 4 steps): 2.8 min on 16 vCPUs (Intel Xeon).", "Together these used 2.4 vCPU-hours."]}}